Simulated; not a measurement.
{"formula": "Mg2InAl", "space_group": "Pmmm", "property": "orbital make-up of the electronic states", "method": {"name": "r²SCAN, with Löwdin's projections of the states", "program": "our DFT code", "known_error": "In our tests on 61 crystals, our DFT code and VASP agreed within 0.05 eV on a centre and 1 point on a share nine times in ten, but another choice of orbitals often changes a share by 10 to 60% of itself, and typically moves a centre by 0.1 eV, or by 0.3 for an early metal's d and 0.7 for a metal's p."}, "notes": ["Our DFT code projects the states on free atoms' orbitals, made orthogonal by Löwdin's method, and our own script averages over energy, so counts and shares are approximate.", "A shell's centre is the mean energy of the middle 80% of its filled states, over all its element's atoms, and its marks are the means around their 10% and 90% points. Its count includes its share of the bonds, so a formally empty shell has one too.", "Energies are from the Fermi level, and states are counted down to −17 eV. A shell may have gaps between its marks, so its centre is a mean and needn't be a level. Weight in a distant band can pull a mark far out, and the centre too.", "Densities of states are of both spins, and are converged to about 5%, except beside narrow peaks and in dips. Those at the Fermi level are averaged over about 0.1 eV, so beside a steep edge they take in its tail.", "The rest of the states lies in shells that aren't named, such as most elements' outer s, or in no orbital, as between the atoms. Most metals' empty p shells aren't projected on, so their neighbours' counts and shares take in part of that weight.", "These states are calculated without spin–orbit coupling, which would split In 5p."], "values": {"filled_shells": {"In 5s": {"electrons_per_atom": 1.4, "centre_eV": -5.62, "lower_mark_eV": -8.6, "upper_mark_eV": -1.5}, "In 5p": {"electrons_per_atom": 2.8, "centre_eV": -3.14, "lower_mark_eV": -6.9, "upper_mark_eV": -0.6}, "Al 3p": {"electrons_per_atom": 2.8, "centre_eV": -2.99, "lower_mark_eV": -6.6, "upper_mark_eV": -0.6}}, "states_at_the_fermi_level_per_eV_per_atom": 0.36, "mean_states_per_eV_per_atom_in_ranges_from_the_fermi_level": {"−1.5 to 0 eV": 0.36, "−0.3 to 0 eV": 0.36, "0 to 0.3 eV": 0.36, "0 to 1.5 eV": 0.37}, "shares_at_the_fermi_level_percent": {"Al 3p": 30, "In 5p": 30, "In 5s": 6, "the rest": 35}, "states_at_the_fermi_level_per_eV_per_atom_of_its_element": {"In 5s": 0.086, "In 5p": 0.43, "Al 3p": 0.43}}, "structure": {"cell": {"a": 3.105, "b": 4.307, "c": 6.202}, "sites": [["Mg", "2q", 0, 0, 0.2607], ["In", "1f", 0.5, 0.5, 0], ["Al", "1h", 0.5, 0.5, 0.5]], "relaxed_in": "r²SCAN", "starting_structure": "a calculated one from the Alexandria database"}, "ground_state": {"method": "r²SCAN", "program": "our DFT code", "energy_above_hull_meV_per_atom": 49, "magnetic_order": "none"}, "notes_on_the_results": {"notes": ["Within 1.5 eV of the Fermi level the density of states, per eV and atom and averaged over about 0.1 eV, is highest (0.44) at the upper end of that range. Within 1.5 eV of the Fermi level it is lowest (0.33) at +0.35 eV."]}, "run_times": {"this_property": ["Our DFT code, r²SCAN single point with density of states (4 atoms, 528 k-points, 3,465-point k-mesh for the density of states): 47 s on 4 vCPUs (Intel Xeon)."]}}